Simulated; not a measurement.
{"formula": "NdCuW2O8", "space_group": "P-1", "property": "surface energy and band edges", "of": {"face": "(-1 1 1)", "termination": "O, with O at 0.11 Å and O at 0.69 Å beneath it as cut"}, "method": {"name": "r²SCAN on a slab, with HSE06 for the band edges that are marked so", "program": "our DFT code", "known_error": "In our tests on ten faces, ionisation energies were on average 0.4 eV off in HSE06 and 0.8 in r²SCAN, and up to 1.1 and 1.7 too low (MgO), and seven faces' affinities 0.3 and 0.4 eV off on average, and up to 0.9 and 1.2; the surface energy is untested."}, "notes": ["The cut breaks 4.1 Nd–O (2.38 Å) and 4.1 W–O (1.87 Å) bonds per nm², for the two new faces together.", "The band edges leave out the 4f levels of Nd, which may really lie in the gap and set the ionisation energy or the affinity.", "The slab is bare and stoichiometric. A learned potential (PET-OMat) chose its cut and starting positions, from which r²SCAN relaxed it, with its middle held. A reconstruction may have been missed.", "The values leave out spin–orbit coupling.", "The remaining notes are on the crystal's structure and ground state.", "Nd is calculated as trivalent, with its 4f electrons held in the core, so their moment and levels are left out. Its PAW file is pslibrary's, regenerated with an added f projector that was set by agreement with VASP.", "r²SCAN binds monovalent Cu in oxides too weakly against divalent Cu and the metal, by about 0.1 eV for each Cu atom in our test against measurement. So it makes Cu₂O unstable against CuO and Cu, though the real one is stable.", "r²SCAN puts Cu's and Ag's filled d levels too high, so such a compound's gap is typically 0.8 to 1.5 eV too narrow, and can close.", "The ground state's values with spin–orbit coupling are our DFT code's without it, plus the changes that VASP finds in r²SCAN, since our DFT code can't add it with our PAW files that hold 4f electrons in the core."], "structure": {"cell": {"a": 4.984, "b": 6.048, "c": 6.256, "alpha": 109.22, "beta": 92.51, "gamma": 111.18}, "sites": [["Nd", "1a", 0, 0, 0], ["Cu", "1f", 0.5, 0, 0.5], ["W", "2i", 0.2435, 0.4772, 0.6652], ["O", "2i", 0.0266, 0.6879, 0.66], ["O", "2i", 0.0126, 0.2579, 0.7756], ["O", "2i", 0.4641, 0.2976, 0.5224], ["O", "2i", 0.5068, 0.2759, 0.0836]], "relaxed_in": "r²SCAN", "starting_structure": "a calculated one from the Materials Project", "slab": {"atoms": 72, "thickness_A": 19.9, "surface_cell": {"a": 6.3, "b": 7.83, "gamma": 89.9}}}, "values": {"surface_energy_J_per_m2": 0.53, "ionisation_energy_eV": 5.33, "electron_affinity_eV": 3.88, "ionisation_energy_hse06_eV": 6.1, "electron_affinity_hse06_eV": 3.57, "gap_at_face_eV": 1.45, "tensile_surface_stress_averaged_over_directions_N_per_m": 1.9, "outer_atoms_move_out_from_slab_middle_A": {"O": -0.1}}, "ground_state": {"method": "r²SCAN", "program": "our DFT code", "energy_above_hull_meV_per_atom": 35, "magnetic_order_without_4f_moments": "none"}, "notes_on_the_results": {"notes": ["Another cut of this face gives 0.49 J/m²."]}, "run_times": {"this_property": ["The learned potential PET-OMat, first guess at the structure, which DFT may not use (12 atoms): 14 s on 4 vCPUs (AMD EPYC).", "The learned potential PET-OMat, screening and relaxations of candidate slabs, 3 runs (at most 128 atoms): from 2.7 min (1 face) to 9.2 min (13 faces) on 16 vCPUs, summing to 15 min.", "Our DFT code, r²SCAN relaxation in a fixed cell, 7 runs (cell with vacuum): from 31 s (48 atoms, 6 k-points, 8 steps) to 66 s (72 atoms, 9 k-points, 10 steps) on 16 vCPUs, summing to 4.8 min.", "Our DFT code, r²SCAN single point, 11 runs: from 7 s (48 atoms, 4 k-points, cell with vacuum) to 45 s (48 atoms, 12 k-points, cell with vacuum) on 16 vCPUs, summing to 4.0 min.", "Our DFT code, r²SCAN single point, 2 runs (12 atoms, 96 k-points): 10 to 17 s each on 4 vCPUs (Intel Xeon).", "Our DFT code, r²SCAN single point with band energies, 3 runs (72 atoms, 12 k-points, cell with vacuum): from 47 s to 72 s (both of those: bands at 20 k-points) on 16 vCPUs, summing to 3.1 min.", "Our DFT code, r²SCAN single point with band energies, 2 runs (12 atoms, bands at 1 k-point): 8 s (48 k-points) and 12 s (120 k-points) on 4 vCPUs (AMD EPYC).", "Our DFT code, HSE06 single point with band energies (12 atoms, 120 k-points, bands at 3 k-points): 2.2 min on 16 vCPUs (AMD EPYC).", "Our DFT code, HSE06 single point, 3 runs (48 atoms, 4 k-points, cell with vacuum): 17 to 21 min each on 16 vCPUs (AMD EPYC), summing to 58 min.", "Together these used 23 vCPU-hours.", "These runs were for 4 cuts of its faces together."]}}